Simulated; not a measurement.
{"formula": "Y3Ge2Se", "space_group": "Immm", "property": "optical response and colour of a metal", "method": {"name": "r²SCAN", "program": "dft", "known_error": "In our tests on 21 metals, its reflectance near 633 nm missed the measured one by 4 percentage points in the median, but by 19 to 28 in copper, TiN and AuAl₂, and in an earlier test by 38 in VN."}, "notes": ["The spectrum is that of independent particles, without local fields or spin–orbit coupling. The free electrons' damping isn't calculated, but taken as 0.1 eV. The transitions between bands are smeared by 0.1 eV, and their lifetimes, which would smooth peaks and dips, are left out.", "A reflectance is a flat surface's at normal incidence, and the colour is that of its mirror reflection in daylight. They and ε are means over polarisations. The film is free-standing and has that mean ε, and the sunlight is AM1.5G. The sphere is far smaller than the wavelength, and a value for a range is a mean over photon energy. The dip is the lowest clear local minimum from 390 to 750 nm, and its place is only rough.", "The lowest plasmon is taken as the first energy at which ε₁ rises through zero with an ε₂ under 2, or under 5 if that zero is sharp. The strongest peak of energy loss can lie far higher. Over 8 eV ε₁ often grazes zero, so the plasmon can be many eV wide, and another zero could have counted. Its energy hasn't been tested against measurement."], "structure": {"cell": {"a": 4.072, "b": 5.84, "c": 12.612}, "sites": [["Y", "2a", 0, 0, 0], ["Y", "4i", 0, 0, 0.3313], ["Ge", "4j", 0.5, 0, 0.1642], ["Se", "2d", 0.5, 0, 0.5]], "relaxed_in": "r²SCAN", "starting_structure": "a calculated one from the Alexandria database"}, "values": {"unscreened_plasma_energy_of_free_electrons_eV": 3.45, "least_unscreened_plasma_energy_over_polarisations_eV": 2.86, "polarisation_of_plasmon_and_onset": "along a", "lowest_plasmon_eV": 15.5, "interband_onset_eV": null, "reflectance_percent": {"450 nm": 31, "550 nm": 32, "633 nm": 36, "650 nm": 37}, "permittivity_at_633_nm": {"ε1": 2.0, "ε2": 8.5}, "dip_in_reflectance": {"wavelength_nm": 490, "reflectance_percent": 30}, "interband_ε2": {"0.5 eV": 38, "0.75 eV": 20, "1 eV": 14, "1.25 eV": 12, "1.5 eV": 9.2, "2 eV": 8.2, "3 eV": 7.6, "5 eV": 7.5}, "colour_CIELAB": {"L*": 64, "a*": 3, "b*": 3, "C*": 4}, "sunlight_absorbed_by_an_opaque_piece_percent": 56, "daylight_through_a_10_nm_film_percent": 48, "width_of_hyperbolic_range_eV": 0.0, "absorption_of_a_small_sphere_in_water_um2_per_um3": {"400 to 700 nm": 19, "700 to 1350 nm": 12}, "mean_interband_ε2_from_800_to_2500_nm": 17}, "ground_state": {"method": "r²SCAN", "program": "dft", "energy_above_hull_meV_per_atom": 62, "magnetic_order": "none"}, "notes_on_the_results": {"notes": ["The free electrons' plasma energy is 3.45 eV (3.8 along a, 3.6 along b and 2.9 along c). The plasmon is given for light polarised along a, where the crystal conducts best. That polarisation's ε₁ first rises through zero at 1.82 eV, but with an ε₂ of 7.8 that is too damped to count as a plasmon. The lowest zero that is sharp, or has little loss, is the plasmon at 15.50 eV.", "Up to 8 eV, the mean ε₂ of the transitions between bands has a local peak of 8.8 at 3.9 eV. For light polarised along a, the ε₂ of the transitions between bands is already over 1 at 0.3 eV, the lowest energy that is looked at, so no onset is given. A clear window, in which it stays under 1 just above the plasmon, is looked for only where the plasmon lies under 5 eV.", "At 633 nm, depending on the polarisation, it reflects 35% along a, 35% along b and 38% along c, a contrast of 3 points.", "The absorption of a small sphere of it in water has no strong, clear peak between 0.5 and 5 eV, but rises to 52 μm² per μm³ by 5 eV. The sphere's plasmon needs ε₁ near −3.5 and a small ε₂.", "From 5.88 eV to 6.75 eV, ε₁ is negative for one polarisation and positive for another, and that is the widest of several such stretches. But to count as hyperbolic it has to be larger in size than ε₂ in both, and no such range is 0.05 eV wide. Within that stretch it comes nearest at 6.63 eV, where ε is −0.95 + 6.6i along a, 1.0 + 7.2i along b and −0.69 + 6.7i along c."]}, "run_times": {"this_property": ["r²SCAN single point with independent-particle optics (6 atoms, 432 k-points, 96 bands, k·p interpolation between the k-points): 46 s on 4 vCPUs (AMD EPYC)."]}}